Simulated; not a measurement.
{"formula": "KGaPH", "space_group": "P3m1", "property": "lattice thermal conductivity", "of": {"temperature_K": 600}, "method": {"name": "the phonons' Boltzmann equation with three-phonon, four-phonon and isotope scattering, and wave-like tunnelling between branches, on forces from r²SCAN", "program": "The DFT code, phono3py 4.13 and FourPhonon 1.3, with our own scripts for the force constants", "known_error": "In our test of r²SCAN near 300 K on 7 crystals with such strongly damped phonons, it was typically a factor of 1.4 from the measured value, and mostly too low. None of those was a metal or a magnet, or held hydrogen."}, "notes": ["The crystal is taken as perfectly ordered, and any mixing of its elements on one kind of site, as in a solid solution, would usually lower the conductivity, and greatly if their masses differ widely.", "The conductivity is a mean over directions, for the perfect lattice as it is at 0 K, whether or not that survives to this temperature.", "The force constants were fitted to the forces in 150 randomly displaced supercells, with Born charges found by perturbation theory with r²SCAN.", "The strongest bonds set the cubic forces' share, which says little of a loosely held atom.", "The carriers' medians are weighted by the heat that each mode carries, and that of the free path needn't be the product of the other two. These medians follow whichever modes still carry the heat, so more scattering can raise them.", "Branches are counted from the lowest at each wavevector.", "The phonons' mesh has 3,971 wavevectors, and a listed mode's share of the heat is that of all its equivalent wavevectors together. The modes nearest Γ also stand for the longer waves that the mesh misses, so their shares, and those of the lowest frequencies, depend on the mesh. The four-phonon rates are sampled at random, so the lifetime and share of a mode that is scattered mostly that way can be far off.", "Tunnelling between branches is in the conductivity, and is left out of the shares of the heat and of the medians.", "Hydrogen's zero-point motion is large, and its effect on the force constants is left out. In our test, r²SCAN gave LiH 1.5 times its measured conductivity, and NaH 3 times a pressed pellet's.", "Wavevectors q are in the reciprocal axes of the conventional cell.", "The remaining notes are on the crystal's structure and ground state.", "The gap in r²SCAN is typically 20 to 30% too narrow, by our tests."], "caution": "Some of these results are doubtful; see the notes after them.", "values": {"conductivity_W_per_m_K": 2.2, "conductivity_by_axis_W_per_m_K": {"a": 2.5, "b": 2.5, "c": 1.6}, "isotopically_pure_conductivity_W_per_m_K": 2.2, "conductivity_in_100_nm_grains_W_per_m_K": 1.9, "conductivity_by_axis_within_one_100_nm_grain_W_per_m_K": {"a": 2.2, "b": 2.2, "c": 1.4}, "frequency_below_which_heat_is_carried_in_100_nm_grains_cm-1": {"50%": 73, "90%": 139}, "percent_of_heat_by_the_lowest_three_branches_in_100_nm_grains": 79, "lattice_thermal_diffusivity_mm2_per_s": 1.2, "isochoric_heat_capacity_MJ_per_m3_K": 1.85, "heat_carriers": {"median_free_path_nm": 6.6, "median_speed_km_per_s": 2.6, "median_lifetime_ps": 2.4, "percent_of_heat_capacity_that_carries_half_the_heat": 2.7}, "frequency_below_which_heat_is_carried_cm-1": {"50%": 67, "90%": 135}, "percent_of_heat_by_frequency_cm-1": {"0 to 20": 9, "20 to 40": 13, "40 to 60": 20, "60 to 80": 19, "80 to 100": 13, "100 to 120": 9, "120 to 140": 7, "140 to 160": 4, "over 160": 4}, "percent_of_heat_by_branch": {"1": 22, "2": 32, "3": 28, "4": 7, "5": 5, "6": 5, "7 to 12": 2}, "modes_that_carry_the_most_heat": [{"branch": 3, "at": "q = (1/19, 0, 0)", "equivalent_wavevectors": 6, "frequency_cm-1": 32, "speed_km_per_s": 6.2, "lifetime_ps": 12, "percent_of_heat": 3.4}, {"branch": 2, "at": "q = (1/19, 0, 0)", "equivalent_wavevectors": 6, "frequency_cm-1": 19, "speed_km_per_s": 3.8, "lifetime_ps": 25, "percent_of_heat": 2.6}, {"branch": 2, "at": "q = (1/19, 1/19, 1/11)", "equivalent_wavevectors": 12, "frequency_cm-1": 35, "speed_km_per_s": 4.2, "lifetime_ps": 8.5, "percent_of_heat": 1.5}, {"branch": 1, "at": "q = (0, 1/19, 1/11)", "equivalent_wavevectors": 6, "frequency_cm-1": 17, "speed_km_per_s": 2.5, "lifetime_ps": 35, "percent_of_heat": 1.4}, {"branch": 3, "at": "q = (1/19, 0, 1/11)", "equivalent_wavevectors": 6, "frequency_cm-1": 33, "speed_km_per_s": 4.8, "lifetime_ps": 9.8, "percent_of_heat": 1.4}, {"branch": 2, "at": "q = (0, 1/19, 1/11)", "equivalent_wavevectors": 6, "frequency_cm-1": 18, "speed_km_per_s": 2.6, "lifetime_ps": 33, "percent_of_heat": 1.4}, {"branch": 3, "at": "q = (1/19, 1/19, 0)", "equivalent_wavevectors": 6, "frequency_cm-1": 53, "speed_km_per_s": 5.6, "lifetime_ps": 7.7, "percent_of_heat": 1.3}, {"branch": 3, "at": "q = (1/19, 1/19, 1/11)", "equivalent_wavevectors": 12, "frequency_cm-1": 58, "speed_km_per_s": 5.7, "lifetime_ps": 3.8, "percent_of_heat": 1.2}], "heat_capacity_weighted_anharmonic_linewidth_percent_of_frequency": 5.8, "that_linewidth_without_four_phonon_scattering_percent": 3.5, "cubic_forces_at_classical_thermal_displacements_percent_of_harmonic": 30, "four_phonon_percent_of_heat_carrying_phonons_scattering": 21, "tunnelling_percent_of_conductivity": 8}, "structure": {"cell": {"a": 3.924, "c": 5.964}, "sites": [["K", "1a", 0, 0, 0], ["Ga", "1b", "1/3", "2/3", 0.4728], ["P", "1c", "2/3", "1/3", 0.6003], ["H", "1b", "1/3", "2/3", 0.1992]], "relaxed_in": "r²SCAN", "starting_structure": "a calculated one, made by putting other elements into a structure from the Materials Project or the Crystallography Open Database and relaxing it with the learned potential PET-OMat"}, "ground_state": {"method": "r²SCAN", "program": "dft", "energy_above_hull_meV_per_atom": 0, "magnetic_order": "none"}, "notes_on_the_results": {"notes": ["The conductivity would be 33% higher without four-phonon scattering, and 2% lower in the relaxation-time approximation.", "Our own correction for the longest sound waves, which phono3py's mesh samples poorly, gives 6% of the conductivity.", "The grains' walls are taken to scatter every phonon. The conductivity in grains includes 0.18 W/(m K) of tunnelling, which was calculated again with the walls' scattering added to the modes' widths. The values by axis within one grain include tunnelling.", "Tunnelling isn't calculated again for the mean values without four-phonon scattering and with one isotope of each element, but is held at 0.18 W/(m K).", "By the fitted force constants, the lowest optical mode at Γ is 111 cm⁻¹, moving the atoms mostly perpendicular to c, with 71% of its kinetic energy on K and 22% on Ga; and the lowest mode of the waves that double the cell, at L, is 60 cm⁻¹, moving the atoms mostly along c, with 59% of its kinetic energy on K, 22% on Ga and 18% on P. A mode can be low because its atoms are heavy, so these shares needn't show which atom is held most loosely.", "At 600 K its phonons are strongly damped. Heat then also shifts their frequencies, which is left out, and can change the value by a third or more.", "A separate calculation of its harmonic spectrum, by frozen waves, found no imaginary mode at its own wavevectors."]}, "run_times": {"this_property": ["Drawing of randomly displaced supercells: 1 s on 4 vCPUs (Intel Xeon).", "r²SCAN single point, 140 runs: from 4 s (16 atoms, 3×3×3 k-mesh) to 22 s (32 atoms, 12 k-points) on 4 vCPUs, summing to 16 min.", "r²SCAN single point, 14 runs: from 4 s (32 atoms, 18 k-points) to 17 s (32 atoms, 36 k-points) on 16 vCPUs, summing to 1.9 min.", "r²SCAN DFPT permittivity and Born charges with their ground state (4 atoms, 240 k-points, 756-point k-mesh for the density and further k-points of its own for the field's response): 25 s on 4 vCPUs (AMD EPYC).", "phono3py and FourPhonon, phonon Boltzmann transport with three-phonon scattering and randomly sampled four-phonon processes, after a fit of force constants to given forces (4 atoms, 3,971 three-phonon q-points): 4.0 min on 16 vCPUs (Intel Xeon).", "Together these used 2.7 vCPU-hours."]}}